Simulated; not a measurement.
{"formula": "Ca5VO6", "space_group": "C2/m", "property": "lattice thermal conductivity", "of": {"temperature_K": 300}, "method": {"name": "the phonons' Boltzmann equation with three-phonon, four-phonon and isotope scattering but none by spins, and wave-like tunnelling between branches, on forces from r²SCAN+U", "program": "The DFT code, phono3py 4.13 and FourPhonon 1.3, with our own scripts for the force constants", "known_error": "In our test of r²SCAN near 300 K on 44 crystals that are bonded in three dimensions, it lay typically 13% above single crystals' measured values and 50% above polycrystals', and one in ten was off by a factor of 2. None of those was a metal or a magnet, or held hydrogen."}, "notes": ["The crystal is taken as perfectly ordered, and any mixing of its elements on one kind of site, as in a solid solution, would usually lower the conductivity, and greatly if their masses differ widely.", "The conductivity is a mean over directions, for the perfect lattice as it is at 0 K, whether or not that survives to this temperature.", "The force constants were fitted to the forces in 58 randomly displaced supercells, with Born charges found by perturbation theory with PBEsol+U, on the crystal as relaxed in that, with a U of 2.4 eV on V.", "The forces are those of the antiferromagnetic state that was calculated, at 0 K. Heat that the spins carry is left out, and so is their scattering of phonons. That scattering would lower the lattice's part, above all where the spins are disordered. In our test at 300 K, MnF₂, MnO and MnTe, and NiO and Fe₂O₃ with a U, came out at 0.7 to 1.4 times their measured conductivities, but Cr₂O₃ at 3.4 times.", "The strongest bonds set the cubic forces' share, which says little of a loosely held atom.", "The carriers' medians are weighted by the heat that each mode carries, and that of the free path needn't be the product of the other two. These medians follow whichever modes still carry the heat, so more scattering can raise them.", "Branches are counted from the lowest at each wavevector.", "The phonons' mesh has 810 wavevectors, and a listed mode's share of the heat is that of all its equivalent wavevectors together. The modes nearest Γ also stand for the longer waves that the mesh misses, so their shares, and those of the lowest frequencies, depend on the mesh.", "Tunnelling between branches is in the conductivity, and is left out of the shares of the heat and of the medians.", "The grains' walls are taken to scatter every phonon. The values by axis within one grain have the bulk crystal's tunnelling.", "This cell is nearly made up of copies of a smaller one, whose branches it folds together, so tunnelling's share isn't settled. In our test, on structures that a learned potential relaxed and with its forces, practically pure MgO, Si and AlN in cells of 16 to 64 atoms got 11 to 25% less conductivity than in their own cells, and up to 22% of it counted as tunnelling, against under 1%.", "An element's sites are numbered in the order in which the structure lists them.", "The heat capacity and the diffusivity too are the vibrations' alone.", "Wavevectors q are in the reciprocal axes of the conventional cell.", "The remaining notes are on the crystal's structure and ground state.", "In our tests on oxides, the gap in r²SCAN with a U missed measured ones by 0.5 eV on average, and was about as often too wide as too narrow.", "r²SCAN+U can choose the wrong magnetic order, or give one to a crystal that really has none."], "caution": "The crystal's structure or ground state is in some doubt; see the notes after the results.", "values": {"conductivity_W_per_m_K": 18, "conductivity_by_axis_W_per_m_K": {"a": 18, "b": 18, "c": 19}, "principal_conductivities_W_per_m_K": [17, 18, 19], "isotopically_pure_conductivity_W_per_m_K": 18, "conductivity_in_100_nm_grains_W_per_m_K": 9.7, "conductivity_by_axis_within_one_100_nm_grain_W_per_m_K": {"a": 10, "b": 9.0, "c": 10}, "frequency_below_which_heat_is_carried_in_100_nm_grains_cm-1": {"50%": 143, "90%": 266}, "percent_of_heat_by_the_lowest_three_branches_in_100_nm_grains": 61, "lattice_thermal_diffusivity_mm2_per_s": 6.8, "isochoric_heat_capacity_MJ_per_m3_K": 2.64, "heat_carriers": {"median_free_path_nm": 71, "median_speed_km_per_s": 4.4, "median_lifetime_ps": 14, "percent_of_heat_capacity_that_carries_half_the_heat": 0.74}, "frequency_below_which_heat_is_carried_cm-1": {"50%": 93, "90%": 237}, "percent_of_heat_by_frequency_cm-1": {"0 to 50": 22, "50 to 100": 31, "100 to 150": 20, "150 to 200": 9, "200 to 250": 10, "250 to 300": 4, "over 300": 4}, "percent_of_heat_by_branch": {"1": 44, "2": 17, "3": 17, "4": 2, "5": 1, "6": 1, "7 to 36": 18}, "modes_that_carry_the_most_heat": [{"branch": 1, "at": "q = (0, 1/5, 0)", "equivalent_wavevectors": 2, "frequency_cm-1": 30, "speed_km_per_s": 4.6, "lifetime_ps": 360, "percent_of_heat": 5.2}, {"branch": 2, "at": "q = (1/9, 0, −1/9)", "equivalent_wavevectors": 2, "frequency_cm-1": 36, "speed_km_per_s": 4.5, "lifetime_ps": 300, "percent_of_heat": 4.2}, {"branch": 1, "at": "q = (1/9, 0, −1/9)", "equivalent_wavevectors": 2, "frequency_cm-1": 35, "speed_km_per_s": 4.5, "lifetime_ps": 270, "percent_of_heat": 3.7}, {"branch": 1, "at": "q = (0, 1/5, 1/9)", "equivalent_wavevectors": 4, "frequency_cm-1": 44, "speed_km_per_s": 4.5, "lifetime_ps": 140, "percent_of_heat": 3.3}, {"branch": 1, "at": "q = (1/9, 1/5, 0)", "equivalent_wavevectors": 4, "frequency_cm-1": 44, "speed_km_per_s": 4.5, "lifetime_ps": 120, "percent_of_heat": 3.0}, {"branch": 3, "at": "q = (1/9, 0, 0)", "equivalent_wavevectors": 2, "frequency_cm-1": 53, "speed_km_per_s": 7.8, "lifetime_ps": 62, "percent_of_heat": 2.5}, {"branch": 3, "at": "q = (0, 0, 1/9)", "equivalent_wavevectors": 2, "frequency_cm-1": 54, "speed_km_per_s": 7.8, "lifetime_ps": 58, "percent_of_heat": 2.4}, {"branch": 1, "at": "q = (1/9, 1/5, 1/9)", "equivalent_wavevectors": 4, "frequency_cm-1": 59, "speed_km_per_s": 4.4, "lifetime_ps": 110, "percent_of_heat": 2.1}], "heat_capacity_weighted_anharmonic_linewidth_percent_of_frequency": 1.3, "cubic_forces_at_classical_thermal_displacements_percent_of_harmonic": 15, "four_phonon_percent_of_heat_carrying_phonons_scattering": 7, "tunnelling_percent_of_conductivity": null}, "structure": {"cell": {"a": 5.77, "b": 9.994, "c": 5.762, "beta": 109.48}, "sites": [["Ca", "2a", 0, 0, 0], ["Ca", "4g", 0, 0.3354, 0], ["Ca", "4h", 0, 0.167, 0.5], ["V", "2d", 0, 0.5, 0.5], ["O", "4i", 0.2591, 0, 0.7425], ["O", "8j", 0.2426, 0.339, 0.7448]], "relaxed_in": "r²SCAN+U (U = 1 eV on V)", "starting_structure": "a calculated one from the Alexandria database"}, "ground_state": {"method": "r²SCAN+U", "program": "dft", "energy_above_hull_meV_per_atom": 28, "magnetic_order": "antiferromagnetic"}, "notes_on_the_results": {"notes": ["The direction of the lowest principal value lies 32° from the normal to b and c.", "The conductivity would be 9% higher without four-phonon scattering, and unchanged in the relaxation-time approximation.", "Our own correction for the longest sound waves, which phono3py's mesh samples poorly, gives 13% of the conductivity.", "Tunnelling isn't calculated again for the mean values without four-phonon scattering, with one isotope of each element and in grains, but is held at 0.52 W/(m K).", "By the fitted force constants, the lowest optical mode at Γ is 189 cm⁻¹, moving the atoms mostly along a, with 71% of its kinetic energy on Ca (31% on Ca1 and 26% on Ca2) and 29% on V; and the lowest mode of the waves that double the cell, at q = (0, 0, 1/2), is 135 cm⁻¹, moving the atoms mostly along b, with 46% of its kinetic energy on Ca (46% on Ca3), 37% on V and 16% on O (10% on O2).", "A separate calculation of its harmonic spectrum, by frozen waves, found no imaginary mode at its own wavevectors.", "The remaining notes are on the crystal's structure and ground state.", "The lowest calculated mixture of competing phases rests on the fitted energy of V, with which that metal's compounds are usually off by 0.1 eV for each of its atoms, and seldom by over 0.3. Alloys and other metal-rich compounds of V are left out in r²SCAN+U, and one of them might lower the mixture."]}, "run_times": {"this_property": ["Drawing of randomly displaced supercells: 2 s on 4 vCPUs (AMD EPYC).", "r²SCAN+U single point, 62 runs (spin-polarised): from 17 s (72 atoms, 4 k-points) to 1.8 min (120 atoms, 2×2×2 k-mesh) on 16 vCPUs, summing to 45 min.", "PBEsol+U single point (24 atoms, 30 k-points, spin-polarised): 17 s on 4 vCPUs (AMD EPYC).", "PBEsol+U single point (24 atoms, 147 k-points, spin-polarised): 17 s on 16 vCPUs (AMD EPYC).", "PBEsol+U relaxation (24 atoms, 30 k-points, spin-polarised, 5 steps): 11 s on 16 vCPUs (AMD EPYC).", "PBEsol+U single point with band energies, 3 runs (24 atoms, 147 k-points, spin-polarised): from 23 s (bands at 41 k-points) to 34 s (bands at 92 k-points) on 16 vCPUs (AMD EPYC), summing to 83 s.", "PBEsol+U DFPT permittivity and Born charges with their ground state (24 atoms, 48 k-points, 96-point k-mesh for the field's response in a reduced basis, spin-polarised): 4.8 min on 16 vCPUs (AMD EPYC).", "phono3py and FourPhonon, phonon Boltzmann transport with three-phonon scattering and randomly sampled four-phonon processes, after a fit of force constants to given forces (12 atoms, 810 three-phonon q-points): 7.0 min on 16 vCPUs (AMD EPYC).", "Together these used 16 vCPU-hours."]}}